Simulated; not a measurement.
{"formula": "KCdCo2Br8", "space_group": "P1", "property": "relaxed structure and formation energy", "method": {"name": "r²SCAN+U+rVV10 (U = 2.3 eV on Co)", "program": "dft", "known_error": "On oxides and halides with a U in our tests, it missed measured formation enthalpies by 0.03 eV per atom and volumes by 2% on average. Its competing phases and elements may have used any of our builds. Put on one zero, their energies agreed within 0.13 meV per atom in nine of ten, but about one magnetic run in fifty ended in another state."}, "notes": ["A learned potential took the relaxation's first steps, and DFT finished it. No distortion of lower symmetry was looked for, except any that an order of spins or orbitals brings, so the crystal may be unstable against one.", "The hull is built from a list of measured and predicted phases of these elements, in the same method. Most of those were relaxed by a learned potential and then loosely by DFT, which in a few left the potential's cell as it was.", "The energies of the metals with a U, and of O₂, F₂ and Cl₂, each have a shift that is fitted to measured formation enthalpies.", "The states at the Fermi level are averaged over about 0.1 eV.", "A label such as Co1 counts that element's sites, in the structure's order.", "The formation energy is relative to bcc K, hcp Cd, Co's fitted energy and solid Br₂.", "Our list of phases has no other structure of this formula, so none was compared.", "r²SCAN+U+rVV10 can choose the wrong magnetic order, or give one to a crystal that really has none.", "With a U, an order of the d orbitals can distort a crystal far more than it really does."], "caution": "Some of these results are doubtful; see the notes after them.", "values": {"formation_energy_eV_per_atom": -0.838, "energy_above_hull_meV_per_atom": 107, "band_gap_eV": 0.0, "states_at_fermi_level_per_eV_per_atom": 0.24, "unenhanced_sommerfeld_coefficient_mJ_per_K2_per_mol_of_atoms": 0.57, "density_g_per_cm3": 4.24, "volume_Å3_per_atom": 29.67, "magnetic_order": "ferromagnetic", "kind_of_order_is_decided_in_this_method": false, "net_moment_μB_per_formula_unit": 6.0, "dimensions_of_bonding": 3, "is_polar": true, "nearest_neighbours_Å": {"Co–Br": 2.39, "Cd–Br": 2.71, "K–Br": 3.26}, "neighbours": {"K": "9 Br at 3.26 to 3.82 Å and 1 Co at 3.79 Å", "Cd": "6 Br at 2.71 to 2.88 Å [CdBr₆ octahedron, angles 81 to 107°]", "Co1 and Co2": "4 Br at 2.39 to 2.46 Å [CoBr₄ tetrahedron, angles 103 to 124°]", "Br1, Br2 and Br7": "1 Co at 2.39 to 2.40 Å, 1 Cd at 2.72 to 2.88 Å (Co–Br–Cd 110 to 127°) and 1 K at 3.26 to 3.55 Å", "Br3 and Br6": "1 Co at 2.39 Å and 1 Cd at 2.71 to 2.76 Å (Co–Br–Cd 117 to 121°)", "Br4": "1 Co at 2.41 Å, 1 Cd at 2.88 Å (Co–Br–Cd 115°) and 2 K at 3.65 and 3.82 Å", "Br5 and Br8": "1 Co at 2.46 Å and 2 K at 3.32 to 3.49 Å"}, "lowest_mixture_of_other_formulas": [{"formula": "CoBr2", "space_group": "P-3m1", "share_of_atoms": 0.5, "formation_energy_eV_per_atom": -0.679, "structure_is_from": "the Materials Project"}, {"formula": "KCdBr3", "space_group": "Pnma", "share_of_atoms": 0.208, "formation_energy_eV_per_atom": -1.446, "structure_is_by_analogy": true}, {"formula": "KBr3", "space_group": "Pnma", "share_of_atoms": 0.167, "formation_energy_eV_per_atom": -1.036, "structure_is_by_analogy": true}, {"formula": "CdBr2", "space_group": "P6_3mc", "share_of_atoms": 0.125, "formation_energy_eV_per_atom": -1.048, "structure_is_from": "the Materials Project"}], "energy_above_that_mixture_meV_per_atom": 107}, "structure": {"cell": {"a": 6.343, "b": 6.697, "c": 9.891, "alpha": 73.67, "beta": 83.94, "gamma": 62.06}, "sites": [["K", "1a", 0, 0, 0], ["Cd", "1a", 0.7032, 0.9428, 0.5571], ["Co", "1a", 0.0035, 0.3954, 0.3154], ["Co", "1a", 0.4362, 0.4873, 0.7969], ["Br", "1a", 0.0099, 0.7356, 0.3463], ["Br", "1a", 0.105, 0.8585, 0.7013], ["Br", "1a", 0.3583, 0.0283, 0.3706], ["Br", "1a", 0.4597, 0.1194, 0.7929], ["Br", "1a", 0.464, 0.465, 0.0473], ["Br", "1a", 0.6509, 0.3715, 0.41], ["Br", "1a", 0.7972, 0.5, 0.7059], ["Br", "1a", 0.9544, 0.4824, 0.0585]], "relaxed_in": "r²SCAN+U+rVV10 (U = 2.3 eV on Co)", "before_relaxation": {"source": "a calculated one from the Alexandria database", "space_group": "R-3", "cell": {"a": 6.754, "c": 29.548}, "sites": [["K", "3a", 0, 0, 0], ["Cd", "3b", 0, 0, 0.5], ["Co", "6c", 0, 0, 0.2474], ["Br", "6c", 0, 0, 0.326], ["Br", "18f", 0.0021, 0.3286, 0.8899]]}}, "notes_on_the_results": {"notes": ["The crystal's relaxation moved far from the starting structure.", "The crystal's relaxation began in space group R-3 with 12 atoms in the primitive cell, and didn't keep that symmetry.", "Through its 6 Br, Cd shares corners with 6 Co. Through its 4 Br, each Co shares corners with 3 Cd. That count leaves out K.", "The magnetic order is undecided, since the lowest states are too close to rank with confidence.", "Occupations of the d shells' natural orbitals, out of 1 for each spin, with U = 2.3 eV on Co: Co1, majority 1.00 × 4, 0.99 and minority 0.99, 0.98, 0.14, 0.12, 0.11; Co2, majority 1.00 × 4, 0.99 and minority 0.99, 0.98, 0.13, 0.12, 0.11.", "The electrons with a U may settle in several states, and this is the lowest that a search found in this cell. The orbitals with a U have less symmetry than the starting structure, and the atoms were free to follow.", "Its Fermi level lies about 0.6 eV below a gap of about 2.0 eV, with 1 hole between them for every 12 atoms.", "The crystal comes out as a metal with its U, which suits insulators: a U favours moments, and an order of charges or orbitals that would open a gap can be missed."]}, "run_times": {"relaxation_and_ground_state": ["The learned potential PET-OMat, first guess at the structure, which DFT may not use (12 atoms): 10 s on 4 vCPUs (AMD EPYC).", "r²SCAN+U+rVV10 single point, 6 runs (12 atoms, spin-polarised): from 16 s (32 k-points) to 48 s (18 k-points, light settings) on 4 vCPUs (Intel Xeon), summing to 2.4 min.", "r²SCAN+U+rVV10 single point, 63 runs: from 5 s (12 atoms, 108 k-points, spin-polarised, light settings) to 8.5 min (12 atoms, 320 k-points, spin-polarised) on 16 vCPUs, summing to 49 min.", "r²SCAN+U+rVV10 search for the lowest filling of the orbitals, 3 runs (12 atoms, spin-polarised, light settings): from 2.1 min (12 k-points) to 9.8 min (16 k-points) on 4 vCPUs (Intel Xeon), summing to 17 min.", "r²SCAN+U+rVV10 relaxation, 11 runs (spin-polarised): from 15 s (12 atoms, 108 k-points, 8 steps) to 6.5 min (24 atoms, 128 k-points, 12 steps) on 16 vCPUs, summing to 26 min.", "r²SCAN+U+rVV10 single point (12 atoms, 81 k-points, light settings): 33 s on 4 vCPUs (Intel Xeon).", "r²SCAN+U+rVV10 single point with band energies (12 atoms, 320 k-points, bands at 364 k-points, spin-polarised): 69 s on 16 vCPUs (AMD EPYC).", "Together these used 22 vCPU-hours."]}}